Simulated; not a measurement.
{"title": "Selective deposition: WF₆ [tungsten hexafluoride] on a layer of the inhibitor Hacac [acetylacetone (enol)] on bare W(110)", "layer": {"each_molecule_binds_by": "Hacac → C₅H₇O₂* + ½ H₂", "molecules_in_the_full_cell": 4, "molecules_per_nm2": 2.7, "note": "The layer is taken as given here, whether or not it would form and last at a process's temperature."}, "notation": "A star marks what is bound to the surface, and an inhibitor's group is written as its formula in square brackets.", "series": [{"series": "Selective deposition: WF₆ [tungsten hexafluoride] on a layer of Hacac [acetylacetone (enol)] on each surface", "what_changes": "the surface"}, {"series": "Selective deposition: each precursor on a layer of Hacac [acetylacetone (enol)] on bare W(110)", "what_changes": "the precursor"}, {"series": "Selective deposition: WF₆ [tungsten hexafluoride] on a layer of each inhibitor on bare W(110)", "what_changes": "the inhibitor"}], "method": {"slab": "The slab was cut from the bulk crystal, with 4 atomic layers. The lowest 2 are held at the bulk's places. Its pattern was then repeated in a wider cell. Learned potentials proposed the layer's packing. For this record DFT relaxed all but the 42 held atoms of the slab's 140 (W₈₄C₂₀H₂₈O₈), in a periodic cell of 12.94 by 12.94 Å at 118° (1.48 nm²) that is 27.5 Å high. Those atoms and that height are the full layer's.", "dft": "Plane-wave PAW DFT, with a cutoff of 570 eV (around which the plane waves fade out), a 2×2 mesh of k-points shifted from Γ by 0.5 and 0.5 of a step, Gaussian smearing of 0.2 eV and a dipole correction. Each gas is one molecule in a box, at the same cutoff. Structures were converged on r²SCAN+rVV10's own forces, to 0.05 eV/Å, or at worst 0.1, unless a doubt says otherwise, by our optimiser, in which a learned potential only chooses the next point. Each energy is then a single point with a search for lower electronic states, magnetic ones included. The values in optB88-vdW and rev-vdW-DF2 are such single points on r²SCAN+rVV10's structures, and not those methods' own minima or saddles.", "search": "The structures were proposed by the potential PET-MAD (PET-MAD-S 1.6, learned from r²SCAN without spin), with D3(BJ) added. For binding, the whole precursor was dropped on the layer from up to 32 starts, and the lowest were briefly annealed with the layer. A reaction's own start counts as bound too, unless the potential's way in to it has a hump that would hinder it. A lower start behind such a hump is noted, or listed as a reaction if it binds by over 1.8 eV. Each search's energies count from the lowest, in DFT, of a few forms of the layer alone, among them any lower one that it had itself made. These reactions were searched, unless a note says otherwise: the sort that is fastest on the clean face and up to two others, at the roomiest places that the layer leaves, and the likeliest of a few sorts of attack on the inhibitor. For each, the precursor was lowered into the layer from up to 32 starts, held with its bonds half made, and annealed. The lowest structures were climbed to saddles, or scanned along those bonds. Where the top was low, the precursor was also drawn back out by stages, to look for a higher point on its way in. DFT then converged the best path's top and its products, but didn't follow the path between them. A saddle has a negative curvature in DFT along the reacting bonds, and may have soft unstable motions besides. Where none was reached, the top is a structure that springs held, without the springs' energy, which can lie above or below the true saddle. Where the way in has a top too, the values are for the one whose free energy at 500 K is estimated to be higher, and each rate takes whichever is higher by its own method and temperature. A second learned potential also annealed some of the best structures, and its structure is used where DFT found that clearly lower. A lower pose or path, or another reaction altogether, may exist.", "warnings": "The optimiser's points go through the program's interface for dynamics, which can warn of a trajectory's energy whenever the search jumps to an unrelated structure. A real change of electronic state at a given structure shows against its single point, and is then listed as a doubt.", "states": "All of these are r²SCAN+rVV10's, unless a key names another method. An atom's number is its place in the cell, and a bonded neighbour is any atom within about 1.3 times the sum of the covalent radii, which at a saddle can be a mere contact. Energies count from the surface before the step, with any arriving gas far away. Atoms' moments are Hirshfeld's. The dipole is the whole cell's, and is positive where its positive end is on top. The room above a site is the mean distance to the inhibitors' nearest heavy atom from points 1.5, 3 and 4.5 Å above it, each counted up to 6 Å. Positions are those of the precursor and the atoms that hold it, with the vacuum along +z.", "rates": "Rates are by transition-state theory, from each named method's energies on r²SCAN+rVV10's structures, with a value for each temperature. The spread is the range of the methods' logarithms. rev-vdW-DF2 and optB88-vdW are close kin, so their agreement shows little. Gases are ideal, with their translation, rigid rotation, symmetry number and spin. Vibrations from the clean face are r²SCAN+rVV10's harmonic ones for the same sort of state without the inhibitor, so they leave out any entropy that crowding takes. Estimated vibrations come from a rule of ours, which turns a gas's rigid motions into soft vibrations and is fitted to calculated ones, so their prefactors are only typical ones. On 919 calculated states, most of them outside that fit, it misses the free energy's thermal part by 12% on average (about 13-fold in a rate at 280 °C), and by far more with bulky ligands, so it's shifted to match a like calculated state where there is one. Every site is taken to cover 0.2 nm², to match the calculated one, to ignore its neighbours and to trap each molecule that strikes it while it's empty. Desorption follows from that by detailed balance. “At once” marks a constant over kT/h, about 10¹³ s⁻¹, where this theory fails and no spread is given. A reaction's rate is how fast an unreacted site is converted for good, if that were its only reaction. A product can fall back until its by-product leaves, or until a further step uses it up, which is assumed to take a second. Only the time that a site spends unreacted is counted, so a rate can exceed that step's. A reaction with no barrier, whose product lies below the bound molecule, is taken straight from the gas, with no wait as that molecule, so its rate is an upper limit. The rate includes the wait for a molecule, so it can't exceed the collisions, and methods that all reach that limit may still differ on the barrier. Tunnelling, other conformers and a weakly bound molecule's free gliding are left out, so the spread isn't the whole error. These are single steps on an ideal face, and not rates of growth."}, "known_errors": ["This method's transition states missed our check against measurements: r²SCAN+rVV10 put 18 of 19, mostly of small molecules on silicon and metals, lower against the gas than experiments do, and was off by 0.38 eV on average (76% of their mean size, or 3.7 decades in a rate at 250 °C), and rev-vdW-DF2 by 0.30 eV (59%). A second check judged r²SCAN+rVV10's mean errors by pass marks that we fixed beforehand. Its measurements are mostly of small molecules, and its desorptions mostly of weakly bound ones, near 200 K. The 55 free-energy barriers to desorption from metals were 22% off, mostly too high, which passes, but is no better than guessing one value for all (rev-vdW-DF2 was 30% off, mostly too low, and misses). Without Au and Ag r²SCAN+rVV10's error is 32%, which would miss. The 31 on bare oxides and graphite were 18% off, which passes (rev-vdW-DF2 was 29% off, and misses). The 20 prefactors of desorption were 1.5 decades off, mostly too high, which only just passes, but is no better than guessing one value for all. The 16 free-energy barriers to a first reaction on metals were 26% off, mostly too low, which misses (rev-vdW-DF2 was 26% off, mostly too low, and misses). The 14 free-energy barriers to a layer's decomposition on metals were 51% off, mostly too high, which misses, and is no better than guessing one value for all (rev-vdW-DF2 was 50% off, and misses). The worst was four times too high, in a perfect layer that left its fragments no free site, and 3 more layers gave no value. The 10 chances that a precursor reacts at a collision were 4.2 decades off, too high in 8, which misses, and is no better than guessing one value for all (rev-vdW-DF2 was 4.0 decades off, too high in 8, and misses). About half of those references are our estimates from the dose that saturates a face, whereas the calculation is for its best site. The 12 chances that H₂ or CH₄ reacts at a collision with a metal were 1.6 decades off, too high in 12, which passes (rev-vdW-DF2 was 1.0 decades off, too high in 10, and passes). The 43 full layers' densities were 27% off, which misses. On metals the outcome was right for 42 of 43 molecules that react on heating, and 18 of 27 that leave whole, which misses. Another 5 of its slowest cases hadn't ended. No rate was checked for a precursor of Mo, Ru or Hf, on a native oxide, or for any precursor on a layer.", "The layer is one packing in a small periodic cell, on an ideal slab, and a missing molecule repeats in every cell. A real layer has a range of gaps, and boundaries and dirt, and can spread aside to make room. A co-reactant can also change it, as by hydrolysing a silane's remaining ligands. So these numbers don't say whether a real film grows. No barrier in a layer has been checked against a measurement.", "Forty cases on layers were searched again, from another seed and with twice the effort. In r²SCAN+rVV10, 76 bound states moved by 0.06 eV on average (5% of the binding), and three were lower by 0.2 to 0.9 eV. 126 reactions' tops moved by 0.15 eV (13% of their mean distance from the gas's level): 12 were lower by 0.2 to 1.3 eV, and 14 higher by 0.2 to 1.0. So the fastest rate at 250 °C moved over a hundredfold on 17 of 75 faces. Both searches share their potentials and their rules for sites, and can miss the same path.", "Outside the rates, energies are electronic ones, extrapolated to no smearing, with no zero-point, thermal or entropy terms and no spin–orbit coupling. They hold for this slab and coverage, and the slab's size wasn't varied for this case.", "These are calculated steps on ideal slabs, and no forecast of whether or where a film grows, even where the methods agree. A rule that we built on such steps called 22 of 50 published cases of selective deposition rightly (44%), where always saying “no selectivity” gets 25."], "on_the_full_layer": {"the_layer_alone": {"room_above_the_roomiest_site_Å": 2.2, "work_function_eV": 3.41, "dipole_e_Å": 1.35}, "binding": {"doubts": ["Some of these results are doubtful; see the notes after them."], "value": {"quantity": "adsorption energy of the whole precursor, which is negative where it binds", "eV": {"r²SCAN+rVV10": -0.78, "optB88-vdW": -0.83, "rev-vdW-DF2": -0.65}, "agreement": "The slab's 3 methods with dispersion agree on the sign, and span 0.18 eV, or 23% of r²SCAN+rVV10's value."}, "held_by": "the charge that it has traded with the surface, with no bond or hydrogen bond, going by distances", "shortest_distances_Å": {"its F to an inhibitor's H": 2.18}, "height_of_its_W_above_the_undisturbed_layer's_highest_heavy_atom_Å": 2.7, "bader_charge_of_the_bound_molecule_e": -0.5, "notes_on_the_results": {"doubts": ["The bound precursor is partly or wholly an ion, with no bond to the face or the layer. Such ions repel, so this binding holds only for about one to a cell, and doesn't show that they would fill the sites. No hybrid checked that transfer of charge, which semilocal functionals tend to overstate."]}}, "reactions": [{"sort": "scission of its W–F bond", "equation": "WF₆ → WF₅* + F*", "outcome": "DFT converged a saddle, which in the learned potential leads from the whole precursor to the products. The top of the way in is no saddle, but a structure with the precursor's bonds to the surface held as at the start of the learned potential's path, which was the highest point on its way in.", "doubts": ["Some of these results are doubtful; see the notes after them."], "values": [{"quantity": "energy of the saddle, from the layer and the gas apart", "eV": {"r²SCAN+rVV10": 0.36, "optB88-vdW": 0.81, "rev-vdW-DF2": 1.03}, "agreement": "The slab's 3 methods with dispersion agree on the sign, and span 0.67 eV, or 186% of r²SCAN+rVV10's value."}, {"quantity": "barrier, from the bound precursor to the saddle", "eV": {"r²SCAN+rVV10": 1.14, "optB88-vdW": 1.64, "rev-vdW-DF2": 1.68}, "agreement": "The slab's 3 methods with dispersion span 0.54 eV, or 47% of r²SCAN+rVV10's value."}, {"quantity": "that top less the same reaction's on the clean face, each from its own reactants apart, in its own cell and at its own best site, which needn't be the same one", "eV": {"r²SCAN+rVV10": 2.46, "optB88-vdW": 2.46, "rev-vdW-DF2": 2.61}, "agreement": "The slab's 3 methods with dispersion agree on the sign, and span 0.15 eV, or 6% of r²SCAN+rVV10's value."}, {"quantity": "reaction energy with all the products on the surface, from the layer and the gas apart", "eV": {"r²SCAN+rVV10": 0.18, "optB88-vdW": 0.66, "rev-vdW-DF2": 0.88}, "agreement": "The slab's 3 methods with dispersion agree on the sign, and span 0.70 eV, or 389% of r²SCAN+rVV10's value."}], "states": [{"state": "the top of the way in", "energy_eV": 0.15, "height_of_its_W_above_the_undisturbed_layer's_highest_heavy_atom_Å": -1.0}, {"state": "the reaction's top", "energy_eV": 0.36, "lengths_Å": {"W141–F142": 2.72, "W141–W75": 2.61, "F142–W75": 2.29}, "height_of_its_W_above_the_undisturbed_layer's_highest_heavy_atom_Å": -1.0, "bonded_neighbours_Å": {"W75": "F142 2.29, 11 W at 2.61 to 3.21", "W141": "F146 1.88, F145 1.89, F144 1.89, F147 1.98, F143 2.13, W75 2.61, W76 3.14, W72 3.42", "F142": "W70 2.05, W75 2.29"}, "bader_charges_e": {"W75": 0.16, "W141": 2.26, "F142": -0.73}, "work_function_eV": 3.72, "dipole_e_Å": 1.09}, {"state": "the products on the surface", "energy_eV": 0.18, "lengths_Å": {"W141–F142": 3.25, "W141–W75": 2.62, "F142–W75": 2.5}, "height_of_its_W_above_the_undisturbed_layer's_highest_heavy_atom_Å": -1.0, "bonded_neighbours_Å": {"W75": "F143 2.19, F142 2.50, 11 W at 2.62 to 3.20", "W141": "F146 1.86, F145 1.88, F144 1.90, F147 1.99, F143 2.29, W75 2.62, W76 2.83", "F142": "W70 2.03, W79 2.23, W75 2.50"}, "bader_charges_e": {"W75": 0.34, "W141": 2.08, "F142": -0.72}, "work_function_eV": 3.63, "dipole_e_Å": 1.17}], "notes_on_the_results": {"doubts": ["The search moved inhibitors by up to 2.4 Å across the face, and the energies include that. No barrier to those moves was calculated, so the layer may block more than this shows.", "The springs bear a force of up to 0.7 eV/Å in the top of the way in, so it may lie some tenths of an eV from a true saddle."]}}, {"sort": "an attack at the O that anchors the inhibitor, with a ligand going to the face's W", "equation": "[C₅H₇O₂]* + WF₆ → F* + [C₅H₇O₂]WF₅*", "outcome": "DFT converged a saddle, which in the learned potential leads from the whole precursor to the products. On the way in between the inhibitors, the potential found no hump that lay above both its own top of the reaction and a level 1.1 eV under the gas.", "values": [{"quantity": "energy of the saddle, from the layer and the gas apart", "eV": {"r²SCAN+rVV10": 0.62, "optB88-vdW": 0.76, "rev-vdW-DF2": 1.02}, "agreement": "The slab's 3 methods with dispersion agree on the sign, and span 0.40 eV, or 65% of r²SCAN+rVV10's value."}, {"quantity": "barrier, from the bound precursor to the saddle", "eV": {"r²SCAN+rVV10": 1.4, "optB88-vdW": 1.6, "rev-vdW-DF2": 1.67}, "agreement": "The slab's 3 methods with dispersion span 0.27 eV, or 19% of r²SCAN+rVV10's value."}, {"quantity": "reaction energy with all the products on the surface, from the layer and the gas apart", "eV": {"r²SCAN+rVV10": -0.16, "optB88-vdW": -0.19, "rev-vdW-DF2": 0.03}, "agreement": "The slab's 3 methods with dispersion lie on both sides of zero, and span 0.22 eV, or 138% of r²SCAN+rVV10's value."}], "states": [{"state": "the reaction's top", "energy_eV": 0.62, "lengths_Å": {"W141–O91": 2.08, "W141–F142": 2.43, "F142–W66": 1.99}, "height_of_its_W_above_the_undisturbed_layer's_highest_heavy_atom_Å": 0.5, "bonded_neighbours_Å": {"W66": "F142 1.99, 10 W at 2.69 to 3.23", "O91": "C89 1.43, W141 2.08, W78 2.22", "W141": "F143 1.88, F147 1.88, F145 1.88, F144 1.89, F146 1.89, F142 2.43, O91 2.08", "F142": "W66 1.99, W141 2.43"}, "bader_charges_e": {"W66": 0.47, "O91": -1.17, "W141": 3.14, "F142": -0.73}, "moments_muB": {"cell": 0.66, "W66": 0.0, "O91": 0.0, "W141": 0.54, "F142": 0.01}, "work_function_eV": 4.62, "dipole_e_Å": 0.35}, {"state": "the products on the surface", "energy_eV": -0.16, "lengths_Å": {"W141–O91": 1.83, "W141–F142": 3.76, "F142–W66": 2.15}, "height_of_its_W_above_the_undisturbed_layer's_highest_heavy_atom_Å": 1.4, "bonded_neighbours_Å": {"W66": "F142 2.15, 10 W at 2.68 to 3.14", "O91": "C89 1.42, W141 1.83", "W141": "O91 1.83, F147 1.86, F143 1.86, F146 1.86, F145 1.87, F144 1.88", "F142": "W78 2.12, W66 2.15"}, "bader_charges_e": {"W66": 0.29, "O91": -1.06, "W141": 3.33, "F142": -0.74}, "work_function_eV": 4.49, "dipole_e_Å": 0.45}], "positions_Å": {"the reaction's top": "W66 -0.64 8.17 12.83; W78 -3.13 7.16 12.71; C89 -4.86 7.78 14.72; O91 -3.45 7.66 14.85; W141 -2.52 8.26 16.61; F142 -0.93 8.00 14.79; F143 -2.05 9.33 18.08; F144 -4.25 8.82 17.11; F145 -2.45 9.89 15.68; F146 -3.16 6.78 17.61; F147 -0.91 7.39 17.08"}}], "not_searched": ["The clean face's reaction WF₆ → WF₅* + F* wasn't searched here."], "rates": {"celsius": [250, 400, 550], "gas_pressure_Pa": 10, "log10_collisions_with_a_site_per_second": [4.1, 4.1, 4.0], "the_whole_molecule": {"vibrations": "estimated", "entropy_of_adsorption_J_per_mol_K_at_400_C_and_1_bar": -146, "desorption": {"log10_prefactor_per_second_at_400_C": 15.5, "arrhenius_activation_energy_eV_at_400_C": {"r²SCAN+rVV10": 0.64, "rev-vdW-DF2": 0.51, "optB88-vdW": 0.69}, "log10_rate_constant_per_second": {"r²SCAN+rVV10": [9.3, 10.7, 11.6], "rev-vdW-DF2": [10.6, 11.7, 12.4], "optB88-vdW": [8.8, 10.3, 11.3], "spread": [1.8, 1.4, 1.1]}}, "log10_share_of_sites_taken_if_it_did_not_react": {"r²SCAN+rVV10": [-5.2, -6.7, -7.5], "rev-vdW-DF2": [-6.4, -7.6, -8.3], "optB88-vdW": [-4.7, -6.3, -7.2], "spread": [1.7, 1.3, 1.1]}}, "reactions": [{"equation": "WF₆ → WF₅* + F*", "note": "By r²SCAN+rVV10 at 250 °C its product mostly falls back, so its rate rests on the assumed further step, and would be higher if that is quicker.", "vibrations": "from the clean face and estimated", "over_its_transition_state_from_the_bound_molecule": {"log10_prefactor_per_second_at_400_C": 11.0, "log10_rate_constant_per_second": {"r²SCAN+rVV10": [0.2, 2.6, 4.1], "rev-vdW-DF2": [-5.0, -1.5, 0.8], "optB88-vdW": [-4.6, -1.1, 1.1], "spread": [5.2, 4.1, 3.3]}}, "log10_rate_per_site_per_second_if_it_were_the_only_reaction": {"r²SCAN+rVV10": [-15.2, -14.7, -14.3], "rev-vdW-DF2": [-22.0, -19.9, -18.6], "optB88-vdW": [-19.9, -18.3, -17.3], "spread": [6.8, 5.2, 4.3]}}, {"equation": "[C₅H₇O₂]* + WF₆ → F* + [C₅H₇O₂]WF₅*, where the inhibitor's group is in square brackets", "note": "By r²SCAN+rVV10 at 250 °C its product mostly falls back, so its rate rests on the assumed further step, and would be higher if that is quicker.", "vibrations": "estimated", "over_its_transition_state_from_the_bound_molecule": {"log10_prefactor_per_second_at_400_C": 11.0, "arrhenius_activation_energy_eV_at_400_C": {"r²SCAN+rVV10": 1.38, "rev-vdW-DF2": 1.66, "optB88-vdW": 1.58}, "log10_rate_constant_per_second": {"r²SCAN+rVV10": [-2.3, 0.7, 2.6], "rev-vdW-DF2": [-4.9, -1.4, 0.9], "optB88-vdW": [-4.2, -0.8, 1.4], "spread": [2.6, 2.1, 1.7]}}, "log10_reverse_rate_constant_per_second": {"r²SCAN+rVV10": [4.5, 6.2, 7.2], "rev-vdW-DF2": [2.5, 4.6, 6.0], "optB88-vdW": [2.9, 4.9, 6.2], "spread": [2.0, 1.6, 1.2]}, "log10_rate_of_first_reaching_its_product_per_site_per_second": {"r²SCAN+rVV10": [-7.5, -6.0, -5.0], "rev-vdW-DF2": [-11.4, -9.0, -7.4], "optB88-vdW": [-8.9, -7.1, -5.9], "spread": [3.9, 3.0, 2.4]}, "log10_rate_per_site_per_second_if_it_were_the_only_reaction": {"r²SCAN+rVV10": [-11.9, -12.1, -12.2], "rev-vdW-DF2": [-13.8, -13.6, -13.4], "optB88-vdW": [-11.7, -12.0, -12.1], "spread": [2.1, 1.6, 1.3]}}]}}, "on_the_layer_with_one_molecule_missing": {"the_layer_alone": {"room_above_the_roomiest_site_Å": 3.9, "work_function_eV": 3.65, "dipole_e_Å": 1.14}, "binding": {"value": {"quantity": "adsorption energy of the whole precursor, which is negative where it binds", "eV": {"r²SCAN+rVV10": -2.59, "optB88-vdW": -2.2, "rev-vdW-DF2": -2.02}, "agreement": "The slab's 3 methods with dispersion agree on the sign, and span 0.57 eV, or 22% of r²SCAN+rVV10's value."}, "held_by": "bonding of its W to the face's W and bonding of its F to the face's W", "shortest_distances_Å": {"its F to the face's W": 2.05, "its W to the face's W": 2.71}, "height_of_its_W_above_the_undisturbed_layer's_highest_heavy_atom_Å": -0.8, "bader_charge_of_the_bound_molecule_e": -1.82}, "reactions": [{"sort": "scission of its W–F bond", "equation": "WF₆ → WF₅* + F*"}, {"sort": "the reaction of a pose as DFT relaxed it", "equation": "WF₆ → its products* (W–F parted)", "outcome": "A pose that the learned potential had reached from the gas, with springs keeping the precursor whole, reacted as DFT relaxed it. No barrier before that pose was searched for.", "values": [{"quantity": "reaction energy with all the products on the surface, from the layer and the gas apart", "eV": {"r²SCAN+rVV10": -3.57, "optB88-vdW": -2.97, "rev-vdW-DF2": -2.84}, "agreement": "The slab's 3 methods with dispersion agree on the sign, and span 0.73 eV, or 20% of r²SCAN+rVV10's value."}], "states": [{"state": "the products on the surface", "energy_eV": -3.57, "height_of_its_W_above_the_undisturbed_layer's_highest_heavy_atom_Å": -1.1, "bonded_neighbours_Å": {"W127": "F132 1.89, F129 1.94, F131 2.00, F133 2.00, F130 2.01, W65 2.68, W69 2.73, W64 2.96, W70 3.04"}, "bader_charges_e": {"W127": 2.06}, "work_function_eV": 4.27, "dipole_e_Å": 0.64}], "positions_Å": {"the products on the surface": "W64 2.39 3.81 12.74; W66 -0.62 8.08 12.60; W69 4.90 4.88 12.67; W70 4.57 7.61 12.75; W71 1.90 9.31 12.73; W127 3.38 5.70 14.78; F128 0.79 8.26 14.15; F129 3.71 5.55 16.69; F130 4.39 7.43 14.95; F131 5.22 4.94 14.77; F132 1.75 6.43 15.41; F133 2.54 3.90 14.95"}}], "not_searched": ["No further reaction was searched, since in the learned potential the precursor reacts freely with the face itself."], "rates": {"celsius": [250, 400, 550], "gas_pressure_Pa": 10, "log10_collisions_with_a_site_per_second": [4.1, 4.1, 4.0], "the_whole_molecule": {"vibrations": "estimated", "entropy_of_adsorption_J_per_mol_K_at_400_C_and_1_bar": -189, "desorption": {"log10_prefactor_per_second_at_400_C": 17.7, "arrhenius_activation_energy_eV_at_400_C": {"r²SCAN+rVV10": 2.52, "rev-vdW-DF2": 1.95, "optB88-vdW": 2.13}, "log10_rate_constant_per_second": {"r²SCAN+rVV10": [-6.6, -1.1, 2.3], "rev-vdW-DF2": [-1.1, 3.1, 5.7], "optB88-vdW": [-2.9, 1.7, 4.6], "spread": [5.5, 4.2, 3.4]}}, "log10_share_of_sites_taken_if_it_did_not_react": {"r²SCAN+rVV10": [0.0, 0.0, 0.0], "rev-vdW-DF2": [0.0, 0.0, -1.7], "optB88-vdW": [0.0, 0.0, -0.7], "spread": [0.0, 0.0, 1.7]}}, "reactions": [{"equation": "WF₆ → WF₅* + F*"}, {"equation": "WF₆ → its products* (W–F parted)", "note": "No barrier was found on the path to its product, so its rate is an upper limit.", "vibrations": "estimated", "log10_chance_that_a_colliding_molecule_reacts_before_it_leaves": {"r²SCAN+rVV10": [0.0, 0.0, 0.0], "rev-vdW-DF2": [0.0, 0.0, -0.2], "optB88-vdW": [0.0, 0.0, 0.0], "spread": [0.0, 0.0, 0.2]}, "log10_rate_per_site_per_second_if_it_were_the_only_reaction": {"r²SCAN+rVV10": [4.1, 4.1, 4.0], "rev-vdW-DF2": [4.1, 4.1, 3.8], "optB88-vdW": [4.1, 4.1, 4.0], "spread": [0.0, 0.0, 0.2]}}]}}, "run_times": ["annealing of the layer with the learned potential PET-MAD and D3(BJ), 2 runs (126 to 140 atoms): 385 to 416 s each on 16 vCPUs (AMD EPYC).", "search for the precursor's poses on the layer with the learned potential PET-MAD and D3(BJ), 2 runs (133 to 147 atoms): 528 to 573 s each on 16 vCPUs (Intel Xeon).", "search for the precursor's reaction in the layer with the learned potential PET-MAD and D3(BJ), 3 runs (133 to 147 atoms): 2,203 to 2,600 s each on 16 vCPUs (Intel Xeon).", "r²SCAN+rVV10 relaxation of a molecule in the DFT code, with the learned potential PET-MAD choosing the steps (7 atoms): 23 s on 8 vCPUs (AMD EPYC).", "r²SCAN+rVV10 single point of a molecule in the DFT code, with a search for lower electronic states (7 atoms): 30 s on 8 vCPUs (AMD EPYC).", "r²SCAN+rVV10 relaxation, with the learned potential PET-MAD choosing the steps, 11 runs (126 to 147 atoms): 63 to 1,243 s each on 16 vCPUs (AMD EPYC, Intel Xeon).", "anneals by molecular dynamics, and relaxations with a learned potential, and not DFT, 7 runs (133 to 147 atoms): 89 to 195 s each on one shared H100.", "r²SCAN+rVV10 single point, with a search for lower electronic states, 12 runs (126 to 147 atoms): 1,053 to 4,985 s each on 16 vCPUs (AMD EPYC, Intel Xeon).", "r²SCAN+rVV10 relaxation, with the learned potential PET-MAD choosing the steps (147 atoms): 515 s on 32 vCPUs (AMD EPYC).", "r²SCAN+rVV10 single point, with a search for lower electronic states, 2 runs (147 atoms): 504 to 1,308 s each on 32 vCPUs (Intel Xeon).", "r²SCAN+rVV10 search for a saddle in the DFT code, with the learned potential PET-MAD choosing the steps, 5 runs (133 to 147 atoms): 921 to 2,560 s each on 16 vCPUs (AMD EPYC, Intel Xeon).", "r²SCAN+rVV10 held relaxation, with the learned potential PET-MAD choosing the steps (147 atoms): 351 s on 16 vCPUs (AMD EPYC).", "r²SCAN+rVV10 search for a saddle in the DFT code, with the learned potential PET-MAD choosing the steps (147 atoms): 766 s on 32 vCPUs (AMD EPYC).", "rev-vdW-DF2 single point, with a search for lower electronic states, 10 runs (126 to 147 atoms): 501 to 1,843 s each on 16 vCPUs (AMD EPYC, Intel Xeon).", "optB88-vdW single point, with a search for lower electronic states, 10 runs (126 to 147 atoms): 607 to 1,747 s each on 16 vCPUs (AMD EPYC, Intel Xeon).", "rev-vdW-DF2 single point of a molecule in the DFT code, with a search for lower electronic states (7 atoms): 32 s on 8 vCPUs (Intel Xeon).", "optB88-vdW single point of a molecule in the DFT code, with a search for lower electronic states (7 atoms): 31 s on 8 vCPUs (Intel Xeon).", "rev-vdW-DF2 single point, with a search for lower electronic states, 2 runs (147 atoms): 272 to 563 s each on 32 vCPUs (Intel Xeon).", "optB88-vdW single point, with a search for lower electronic states, 2 runs (147 atoms): 301 to 710 s each on 32 vCPUs (AMD EPYC, Intel Xeon)."]}